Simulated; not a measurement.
{"formula": "Sr3RhRu2O9", "space_group": "P-3m1", "property": "magnetocrystalline anisotropy and orbital moments", "method": {"name": "r²SCAN with spin–orbit coupling, by second variation with a local stand-in for r²SCAN's exchange–correlation kernel in the spins' response", "program": "dft", "known_error": "On 20 ferromagnetic metals in our tests, given their measured structures and orders, it had the measured easy direction for 15 and the anisotropy constant within a factor of two for 10, but another order can reverse its sign."}, "notes": ["These values belong to the calculated collinear order, which may well not be the real one, and another order would have others.", "The finest k-mesh has 2,304 points, with 108 empty bands and a smearing of 0.1 eV.", "An element's sites are numbered as they come in the structure.", "The remaining notes are on the crystal's structure and ground state.", "Without a U, r²SCAN can turn an insulating oxide or halide with moments into a metal.", "The ground state leaves out spin–orbit coupling, which is strong on Rh and Ru, and can change or remove the moments, and with them the order and any gap.", "r²SCAN can give a metal moments that are too large, or that the real one lacks, and can choose the wrong order."], "structure": {"cell": {"a": 5.578, "c": 6.842}, "sites": [["Sr", "1a", 0, 0, 0], ["Sr", "2d", "1/3", "2/3", 0.3374], ["Rh", "1b", 0, 0, 0.5], ["Ru", "2d", "1/3", "2/3", 0.8321], ["O", "3e", 0.5, 0, 0], ["O", "6i", 0.168, 0.832, 0.671]], "relaxed_in": "r²SCAN", "starting_structure": "a calculated one from the Alexandria database"}, "values": {"anisotropy_constant_MJ_per_m3": null}, "ground_state": {"method": "r²SCAN", "program": "dft", "energy_above_hull_meV_per_atom": 36, "magnetic_order": "ferromagnetic"}, "notes_on_the_results": {"notes": ["None of the figures below is given as a value, since it is an oxide or a halide that comes out as a metal, which is often false and then spoils the anisotropy.", "Spin–orbit coupling is added to the collinear state by second variation. In r²SCAN the spin moments within atomic spheres are Rh 0.49, Ru 1.41, O1 0.19, O2 0.15 μB. The net spin moment gives μ₀M = 0.37 T. The magnetic atoms are taken to be those of Rh and Ru.", "The spins come out lying in the plane at right angles to c. Along c they cost 0.241 meV per magnetic atom more, so K = −0.63 MJ/m³, to within about 0.03 from the k-points and their smearing.", "Orbital moments within atomic spheres, in second variation, with the spins along c and then along a, and positive where parallel to the atom's spin: Rh 0.023 and 0.031; Ru 0.005 and 0.011; O1 0.004 and 0.004; O2 0.005 and 0.005 μB."]}, "run_times": {"this_property": ["r²SCAN single point with force-theorem magnetic anisotropy, 2 runs (15 atoms, 288 k-points, spin-polarised): 29 s and 2.6 min (2,304-point k-mesh for the non-self-consistent bands) on 16 vCPUs.", "pymatgen, Ewald sums of magnetic dipoles: 2 s on 4 vCPUs (AMD EPYC).", "Together these used 49 vCPU-minutes."]}}